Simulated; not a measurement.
{"material": "perovskite CaTiO₃ with 1 K for Ca and 1 Nb for Ti in 8 formula units, with its cations in a quasi-random order, stress-free", "wanted": "its permittivity, soft modes and gap, as a capacitor's dielectric", "series": ["perovskite ATiO₃ with 1 K for A and 1 Nb for Ti in 8 formula units, with its cations in a quasi-random order, stress-free: A changes", "perovskite CaTiO₃ with 1 K for Ca and 1 M for Ti in 8 formula units, with its cations in a quasi-random order, stress-free: M changes", "perovskite CaTiO₃ with 1 K for Ca in 8 formula units, made neutral, with its cations in a quasi-random order, stress-free: what makes it neutral changes", "perovskite CaTiO₃ with n times 1 K for Ca and 1 Nb for Ti, with its cations in a quasi-random order, stress-free: the share changes", "perovskite CaTiO₃ with 1 M for Ca and 1 Nb for Ti in 8 formula units, with its cations in a quasi-random order, stress-free: M changes"], "method": "Plane-wave PAW DFT in VASP 6.6.1 (a patched build, r10), at 0 K and without spin, in a neutral periodic cell, Ca₇KTi₇NbO₂₄. It has a cutoff of 600 eV, mostly the GW potentials, a correction for Pulay stress, and 8 k-points, moved a quarter of a step off Γ. Its cations' order is the one in that cell whose pair correlations are nearest to a random alloy's. The learned potential PET-MAD searched for distortions from 34 shaken starts, and PBEsol relaxed its lowest 3 minima and went on from the lowest. Each functional relaxed the atoms and the lattice itself, and went on downhill wherever a vibration at Γ was unstable, alone or with a strain, whose stiffness was taken from the learned potential. So only distortions with this cell's period were tried. Force constants are by central differences: along all 117 directions in PBEsol, and along the soft and polar ones (19 in r²SCAN+rVV10 and 26 in the LDA) in the others, with PBEsol's between the rest. Optical permittivities and Born charges are by perturbation theory, which VASP doesn't have for meta-GGAs. So each permittivity that is labelled r²SCAN+rVV10 has that functional's structure and forces, but PBEsol's optical part and Born charges on that structure. For fields of 1 MV/cm, the atoms are relaxed at fixed strain under the field's forces on their zero-field Born charges, with the symmetry that the field leaves. Gaps are on a finer mesh through Γ. A hybrid's is for the r²SCAN+rVV10 structure, as PBEsol's gap there plus the hybrid's change from it on a coarse mesh. The dielectric-dependent hybrid is PBE0 with its share of exact exchange set to 1 over PBEsol's mean optical permittivity there.", "definitions": "Permittivities are relative and at fixed strain, for one domain with classical ions at 0 K, and have no part from moving walls, hopping defects or carriers. a, b and c are the conventional axes of the ideal perovskite structure, as this cell deforms them. Where it shears them, values along a, b and c are along the three perpendicular directions that lie nearest to them. A mean is a third of the trace. A numerical range is for every force constant being 0.1 eV/Å² stiffer or softer, and a permittivity is given as over a value where a direction that carries a dipole is too flat to resolve. The permittivity between two fields is the change in electric displacement over the change in field, each applied to the relaxed cell. An axis's soft mode is the lowest transverse vibration that gives at least a tenth of the ions' permittivity along it, or else the one that gives most. Where several give about a tenth, a slight change in the forces can change which that is. A negative frequency is an imaginary one. A polar distortion is one that allows a polarisation which the ions on their ideal sites wouldn't, and may be only a dopant's off-centring. Shifts are from the nearest ideal sites, less the anions' mean shift. Their polarisation has no part from the electrons, and includes that of the atoms that move around a dopant or vacancy, which isn't ferroelectricity. Space groups hold within 0.012 Å, and coordinations are Hoppe's effective ones. A cell's framework is the bonds of the cations on Ti's sites, up to 1.3 times each one's mean length. The cell counts as its phase while it keeps most of the ideal framework's bonds, gains few others, and keeps roughly its shape, so it may be tilted, distorted, or rebuilt around a dopant.", "known_errors": ["Against measurements, where the first method is judged by marks that were set beforehand. In these checks alone, a cell with any polar distortion counts as having a 1/ε of 0, since none of the measured crystals is ferroelectric.", "1/ε of titanates and KTaO₃ at room temperature, in r²SCAN+rVV10, PBEsol and the LDA: 5 values are off by a mean 46%, 61% and 32%, or with signs −43%, −61% and −12% (mark 20%). That misses. Scored again afterwards, with each polar cell's own permittivity: 5 values are off by a mean 36%, 42% and 32%, or with signs −33%, −41% and −12%.", "1/ε of rutile, titanates and BaZrO₃ under 50 K, in r²SCAN+rVV10, PBEsol and the LDA: 6 values are off by a mean 32%, 49% and 31%, or with signs −27%, −49% and −2.7% (mark 20%). That misses.", "1/ε between undoped oxides or their axes, in r²SCAN+rVV10, PBEsol and the LDA: 20 changes are off by 23%, 24% and 26% of their mean size (mark 50%); the sign is right in 20, 20 and 20 of 20 (mark 80%). That passes. Scored again afterwards, with each polar cell's own permittivity: 20 changes are off by 24%, 26% and 26% of their mean size; the sign is right in 20, 19 and 20 of 20.", "1/ε with doping or alloying, in rutile, perovskites and MgO, where Al in rutile has only a sign, in r²SCAN+rVV10, PBEsol and the LDA: 7 changes are off by 132%, 122% and 136% of their mean size (mark 50%); the sign is right in 8, 5 and 7 of 10 (mark 80%). That misses. Scored again afterwards, with each polar cell's own permittivity: 7 changes are off by 62%, 72% and 63% of their mean size; the sign is right in 8, 6 and 7 of 10.", "Whether a crystal, alloy or strained film is ferroelectric when cold, in r²SCAN+rVV10, PBEsol and the LDA: it's right in 17, 15 and 17 of 19 (mark 80%). That passes.", "SrTiO₃'s permittivity between ±1 MV/cm at room temperature, from a fit that is probably extrapolated, and which of two directions in rutile a field lowers more, in r²SCAN+rVV10, PBEsol and the LDA: 1 value is off by 39%, 54% and 17%, or with signs 39%, 54% and 17% (mark 30%); the sign is right in 1, 1 and 1 of 1 (mark 100%). That misses.", "Undoped oxides' soft modes at room temperature, in r²SCAN+rVV10, PBEsol and the LDA: 11 values are off by a mean 17%, 27% and 15%, or with signs −14%, −27% and −9% (mark 15%). That misses.", "Undoped oxides' lattice constants at room temperature, in r²SCAN+rVV10, PBEsol and the LDA: 12 values are off by a mean 0.2%, 0.3% and 1.2%, or with signs −0.2%, −0.3% and −1.2% (mark 0.5%). That passes.", "Undoped oxides' optical permittivity, which for the first method is PBEsol's on its structure, in r²SCAN+rVV10, PBEsol and the LDA: 7 values are off by a mean 15%, 16% and 15%, or with signs 15%, 16% and 15% (mark 10%). That misses.", "Undoped oxides' gaps, mostly optical ones, in HSE06, the dielectric-dependent hybrid, r²SCAN+rVV10, PBEsol and the LDA: 18 values are off by a mean 8%, 6%, 29%, 42% and 40%, or with signs −2.6%, 3.0%, −29%, −42% and −40% (mark 10%); 11 changes are off by 38%, 20%, 38%, 48% and 43% of their mean size (mark 50%); the sign is right in 10, 11, 10, 9 and 10 of 11 (mark 80%). That passes.", "Undoped CaTiO₃'s permittivity in r²SCAN+rVV10 is about 290 to 590 along its axes, against a measured 170 at room temperature (quoted by Železný and others).", "A ferroelectric cell's permittivity is that of one frozen domain. So a dopant or strain that makes it more polar can lower it here, and yet raise it at room temperature, by bringing the Curie point nearer. No such permittivity has a check against measurements.", "A finer k-mesh moved a soft mode's force constant by up to 0.1 eV/Å² in rutile, anatase and SrTiO₃, which is about 3% of a permittivity of 100, and 30% of one of 1,000. Equivalent axes can differ by as much. Four cases were repeated whole on finer meshes, which moved their gaps by under 1%.", "In the first 63 repeats in Quantum ESPRESSO, with other potentials, PBEsol's 1/ε differed by a median 3%. Soft crystals differed more: KTaO₃'s permittivity was about 330 here and 2,500 there, and BaO's 109 and 75.", "A doped cell is one arrangement, and not an average over them. So the arrangement, and the cell's shape, can decide the sign of a change, and of a trend with the share.", "The learned potential slightly favours polar forms. Of the first 135 cells that were searched again from another seed, two ended lower, by 1 and 4 meV per formula unit. "], "doubts": ["Some of these results are doubtful; see the notes after them."], "static_permittivity_along_a_b_c": {"r²SCAN+rVV10": [96.6, 210, 225], "PBEsol": [92.8, 235, 187], "LDA": [109, 172, 489]}, "mean_static_permittivity": {"r²SCAN+rVV10": 177, "PBEsol": 171, "LDA": 257}, "principal_static_permittivities": {"r²SCAN+rVV10": [93.7, 210, 229], "PBEsol": [88.9, 190, 235], "LDA": [109, 169, 492]}, "optical_permittivity_along_a_b_c": {"PBEsol on the r²SCAN+rVV10 structure": [6.09, 6.19, 6.08], "PBEsol": [6.06, 6.16, 6.04], "LDA": [6.24, 6.26, 6.19]}, "along b (the most polarisable axis in PBEsol)": {"static_permittivity's_numerical_range": {"r²SCAN+rVV10": [193, 232], "PBEsol": [211, 265], "LDA": [160, 187]}, "permittivity_between_fields_of_±1_MV_per_cm": {"r²SCAN+rVV10": 174, "PBEsol": 184, "LDA": 144}, "polarisation_gained_in_each_field_uC_per_cm2": {"r²SCAN+rVV10": [11.51, 19.08], "PBEsol": [11.88, 20.45], "LDA": [11.05, 14.36]}, "energy_stored_in_each_field_J_per_cm3": {"r²SCAN+rVV10": [4.86, 7.35], "PBEsol": [4.91, 7.7], "LDA": [4.9, 6.27]}}, "soft_mode_along_a_b_c_per_cm": {"r²SCAN+rVV10": [98, 79, 79], "PBEsol": [202, 74, 91], "LDA": [124, 100, 42]}, "its_share_of_the_ions'_permittivity": {"r²SCAN+rVV10": [0.11, 0.14, 0.33], "PBEsol": [0.07, 0.45, 0.33], "LDA": [0.09, 0.39, 0.77]}, "the_cell's_lowest_and_highest_optical_vibration_per_cm": {"PBEsol": [74, 822]}, "gap_eV": {"r²SCAN+rVV10": 2.7, "PBEsol": 2.35, "LDA": 2.3, "HSE06": 3.84, "dielectric-dependent hybrid": 3.79}, "dielectric-dependent_hybrid's_share_of_exact_exchange": 0.163, "space_group": {"r²SCAN+rVV10": "P1, with a polar distortion", "PBEsol": "P1, with a polar distortion", "LDA": "P1, with a polar distortion"}, "a_b_c_A": {"r²SCAN+rVV10": [3.845, 3.83, 3.831], "PBEsol": [3.842, 3.823, 3.828], "LDA": [3.799, 3.785, 3.79]}, "angles_deg": {"r²SCAN+rVV10": [90.0, 90.7, 90.0], "PBEsol": [90.0, 90.9, 90.0], "LDA": [90.0, 90.9, 90.0]}, "volume_per_formula_unit_A3": {"r²SCAN+rVV10": 56.41, "PBEsol": 56.24, "LDA": 54.51}, "mean_polar_shift_of_Ti_along_a_b_c_A": {"r²SCAN+rVV10": [-0.072, 0.02, 0.035], "PBEsol": [-0.076, 0.022, 0.043], "LDA": [-0.051, 0.01, 0.013]}, "polarisation_of_the_ions'_shifts_by_formal_charges_uC_per_cm2": {"r²SCAN+rVV10": 12.9, "PBEsol": 14.0, "LDA": 9.1}, "mean_angle_at_the_anions_that_join_octahedra_deg": {"r²SCAN+rVV10": 156.3, "PBEsol": 155.7, "LDA": 155.0}, "what_explains_them_in_r²SCAN+rVV10": {"by_element": {"Ca": {"mean_bond_A": 2.49, "shortest_bond_A": 2.333, "coordination": 8.0, "largest_shift_A": 0.31, "mean_PBEsol_born_charge_along_a_b_c_e": [2.51, 2.44, 2.43]}, "K": {"mean_bond_A": 2.693, "shortest_bond_A": 2.491, "coordination": 9.7, "largest_shift_A": 0.05, "mean_PBEsol_born_charge_along_a_b_c_e": [1.1, 1.15, 1.21]}, "Ti": {"mean_bond_A": 1.95, "shortest_bond_A": 1.848, "coordination": 5.8, "largest_shift_A": 0.11, "mean_PBEsol_born_charge_along_a_b_c_e": [6.79, 7.01, 6.78]}, "Nb": {"mean_bond_A": 1.975, "shortest_bond_A": 1.942, "coordination": 6.0, "largest_shift_A": 0.07, "mean_PBEsol_born_charge_along_a_b_c_e": [7.82, 7.84, 7.71]}, "O": {"largest_shift_A": 0.49, "mean_PBEsol_born_charge_along_a_b_c_e": [-3.08, -3.13, -3.06]}}, "framework's_bonds": {"ideal": 48, "lost": 0, "new": 0}, "valence_edge": {"over_the_mean_potential_at_the_oxygen_cores_eV": 122.08, "elements'_shares": {"O": 0.96}}, "conduction_edge": {"over_the_mean_potential_at_the_oxygen_cores_eV": 124.77, "elements'_shares": {"Ti": 0.85, "Nb": 0.08}}}, "changes": {"from": "perovskite CaTiO₃, stress-free", "1000 over the mean static permittivity": {"r²SCAN+rVV10": 3.6, "PBEsol": 5.6, "LDA": -1.3, "methods_agree_on_the_sign": "no", "note": "In PBEsol this change is only an estimate, since a direction in the cell that it's compared with is too flat to resolve. With a force constant of 0.02 eV/Å² there, 1000 over that cell's permittivity is 0.2, but it could be from 0 to 0.9."}, "the permittivity between fields of ±1 MV/cm along the most polarisable axis": {"r²SCAN+rVV10": -17.0, "PBEsol": -24.0, "LDA": -5.0, "methods_agree_on_the_sign": "yes"}, "the gap, in eV": {"r²SCAN+rVV10": -0.14, "PBEsol": -0.08, "LDA": -0.12, "HSE06": -0.13, "dielectric-dependent hybrid": -0.07, "methods_agree_on_the_sign": "yes"}}, "r²SCAN+rVV10_structure": {"cell_A": [[7.689, -0.001, -0.047], [-0.001, 7.66, 0.001], [-0.047, 0.001, 7.662]], "fractional_positions": {"Ca": "0.0074 0.0043 0.9731; 0.9777 0.4951 0.0154; 0.9716 0.4965 0.5228; 0.5175 0.0045 0.9851; 0.5228 0.0077 0.4828; 0.4759 0.4954 0.0131; 0.4906 0.4964 0.5282", "K": "0.0063 0.0047 0.4952", "Ti": "0.2433 0.2547 0.2581; 0.2450 0.2520 0.7534; 0.2424 0.7489 0.7504; 0.7415 0.2538 0.2472; 0.7458 0.2505 0.7542; 0.7466 0.7540 0.2504; 0.7425 0.7486 0.7564", "Nb": "0.2469 0.7523 0.2534", "O": "0.2206 0.2974 0.9992; 0.0051 0.2975 0.2812; 0.2107 0.9999 0.2054; 0.2972 0.2147 0.4976; 0.0023 0.2357 0.7273; 0.2701 0.9992 0.7977; 0.2139 0.6999 0.9989; 0.0026 0.6999 0.2879; 0.3063 0.4993 0.2822; 0.3037 0.7890 0.4995; 0.0040 0.7644 0.7208; 0.2343 0.5008 0.6954; 0.7908 0.2155 0.9992; 0.5023 0.2127 0.2098; 0.7664 0.9968 0.2740; 0.7161 0.2815 0.4983; 0.5028 0.2813 0.7893; 0.7130 0.9993 0.7274; 0.7981 0.7809 0.9991; 0.5015 0.7849 0.2014; 0.7189 0.4984 0.2029; 0.7117 0.7156 0.4971; 0.5030 0.7171 0.7951; 0.7806 0.4992 0.7743"}}, "notes_on_the_results": {"doubts": ["In r²SCAN+rVV10, PBEsol and the LDA the cell is polar, so its permittivity may be a frozen ferroelectric's, and far from that at room temperature."]}, "run_times": ["a search with the learned potential PET-MAD, 3 runs (20 to 40 atoms): 93 to 301 s each on 16 vCPUs (AMD EPYC).", "PBEsol relaxation in VASP, 4 runs (40 atoms): 290 to 561 s each on 32 vCPUs (AMD EPYC, Intel Xeon).", "PBEsol forces on displaced atoms in VASP, 13 runs (40 atoms): 1,218 to 2,138 s each on 32 vCPUs (AMD EPYC, Intel Xeon).", "r²SCAN+rVV10 relaxation in VASP (40 atoms): 951 s on 32 vCPUs (AMD EPYC).", "PBEsol permittivity and Born charges by perturbation theory in VASP, 2 runs (40 atoms): 1,484 to 1,991 s each on 32 vCPUs (AMD EPYC, Intel Xeon).", "r²SCAN+rVV10 forces on displaced atoms in VASP, 7 runs (40 atoms): 960 to 1,278 s each on 32 vCPUs (AMD EPYC, Intel Xeon).", "r²SCAN+rVV10 relaxation under constant forces in VASP, 5 runs (40 atoms): 779 to 1,863 s each on 32 vCPUs (AMD EPYC, Intel Xeon).", "r²SCAN+rVV10 levels on a fine mesh in VASP (40 atoms): 858 s on 32 vCPUs (AMD EPYC).", "PBEsol relaxation under constant forces in VASP, 2 runs (40 atoms): 393 to 1,221 s each on 32 vCPUs (Intel Xeon).", "PBEsol levels on a fine mesh in VASP, 2 runs (40 atoms): 397 to 479 s each on 32 vCPUs (AMD EPYC, Intel Xeon).", "LDA relaxation in VASP (40 atoms): 717 s on 32 vCPUs (AMD EPYC).", "LDA forces on displaced atoms in VASP, 4 runs (40 atoms): 730 to 1,661 s each on 32 vCPUs (AMD EPYC, Intel Xeon).", "LDA permittivity and Born charges by perturbation theory in VASP (40 atoms): 951 s on 32 vCPUs (AMD EPYC).", "LDA relaxation under constant forces in VASP, 2 runs (40 atoms): 397 to 710 s each on 32 vCPUs (Intel Xeon).", "LDA levels on a fine mesh in VASP (40 atoms): 370 s on 32 vCPUs (Intel Xeon).", "HSE06 single point in VASP, 3 runs (20 to 40 atoms): 338 to 977 s each on 32 vCPUs (AMD EPYC).", "dielectric-dependent hybrid single point in VASP (40 atoms): 869 s on 32 vCPUs (AMD EPYC).", "PBEsol relaxation in VASP, 8 runs (20 atoms): 103 to 534 s each on 16 vCPUs (AMD EPYC, Intel Xeon).", "PBEsol forces on displaced atoms in VASP, 4 runs (20 atoms): 582 to 854 s each on 16 vCPUs (AMD EPYC).", "r²SCAN+rVV10 relaxation in VASP, 3 runs (20 atoms): 630 to 1,376 s each on 16 vCPUs (AMD EPYC, Intel Xeon).", "PBEsol permittivity and Born charges by perturbation theory in VASP, 3 runs (20 atoms): 588 to 872 s each on 16 vCPUs (AMD EPYC).", "r²SCAN+rVV10 forces on displaced atoms in VASP, 5 runs (20 atoms): 498 to 1,066 s each on 16 vCPUs (AMD EPYC, Intel Xeon).", "LDA relaxation in VASP, 4 runs (20 atoms): 141 to 500 s each on 16 vCPUs (AMD EPYC, Intel Xeon).", "LDA forces on displaced atoms in VASP, 3 runs (20 atoms): 151 to 623 s each on 16 vCPUs (AMD EPYC).", "PBEsol levels on a fine mesh in VASP, 2 runs (20 atoms): 107 to 246 s each on 16 vCPUs (AMD EPYC, Intel Xeon).", "r²SCAN+rVV10 relaxation under constant forces in VASP, 2 runs (20 atoms): 735 to 1,046 s each on 16 vCPUs (AMD EPYC).", "PBEsol relaxation under constant forces in VASP, 2 runs (20 atoms): 197 to 232 s each on 16 vCPUs (AMD EPYC).", "LDA permittivity and Born charges by perturbation theory in VASP (20 atoms): 540 s on 16 vCPUs (AMD EPYC).", "LDA relaxation under constant forces in VASP, 2 runs (20 atoms): 206 to 483 s each on 16 vCPUs (AMD EPYC)."]}